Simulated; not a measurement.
{"formula": "PbGe(PO4)2", "space_group": "C2/c", "property": "surface energy and band edges", "of": {"face": "(1 0 0)", "termination": "half a plane of Pb, with O at 0.83 Å beneath it as cut"}, "method": {"name": "r²SCAN on a slab, with HSE06 for the band edges that are marked so", "program": "dft", "known_error": "In our tests on ten faces, ionisation energies were on average 0.4 eV off in HSE06 and 0.8 in r²SCAN, and up to 1.1 and 1.7 too low (MgO), and seven faces' affinities 0.3 and 0.4 eV off on average, and up to 0.9 and 1.2; the surface energy is untested."}, "notes": ["The band edges are the crystal's own, and leave out the face's states in the gap.", "The cut leaves half of one plane on each side, and a face that ends in a whole plane can have very different values.", "The cut breaks 19.8 Pb–O (2.58 to 2.75 Å) bonds per nm², for the two new faces together.", "The slab is bare and stoichiometric. A learned potential (PET-OMat) chose its cut and starting positions, from which r²SCAN relaxed it, with its middle held. A reconstruction may have been missed.", "The remaining notes are on the crystal's structure and ground state.", "The gap in r²SCAN is typically 20 to 30% too narrow, by our tests.", "With spin–orbit coupling a gap in r²SCAN is usually too narrow, so it needn't be nearer the real one than the gap without."], "structure": {"cell": {"a": 16.518, "b": 5.065, "c": 7.979, "beta": 115.11}, "sites": [["Pb", "4e", 0, 0.673, 0.25], ["Ge", "4c", 0.25, 0.25, 0], ["P", "8f", 0.1494, 0.2395, 0.2649], ["O", "8f", 0.0554, 0.2852, 0.1173], ["O", "8f", 0.1515, 0.0272, 0.8641], ["O", "8f", 0.1694, 0.4643, 0.4105], ["O", "8f", 0.2234, 0.2309, 0.1996]], "relaxed_in": "r²SCAN", "starting_structure": "a calculated one from the Materials Cloud three-dimensional crystals database, as copied in the data set Massive Atomic Diversity", "slab": {"atoms": 72, "thickness_A": 22.4, "surface_cell": {"a": 5.07, "b": 7.98, "gamma": 90.0}}}, "values": {"surface_energy_J_per_m2": 0.48, "ionisation_energy_eV": 6.23, "electron_affinity_eV": 1.34, "ionisation_energy_hse06_eV": 6.87, "electron_affinity_hse06_eV": 0.98, "gap_at_face_eV": 4.6, "empty_surface_states_below_conduction_bottom_eV": 0.29, "tensile_surface_stress_averaged_over_directions_N_per_m": -0.3, "outer_atoms_move_out_from_slab_middle_A": {"Pb": -0.38}}, "ground_state": {"method": "r²SCAN", "program": "dft", "energy_above_hull_meV_per_atom": 0, "magnetic_order": "none"}, "notes_on_the_results": {"notes": ["The values leave out spin–orbit coupling, which takes the crystal's gap from 4.89 to 4.44 eV, and can move both band edges."]}, "run_times": {"this_property": ["The learned potential PET-OMat, first guess at the structure, which DFT may not use (24 atoms): 15 s on 4 vCPUs (AMD EPYC).", "The learned potential PET-OMat, screening and relaxations of candidate slabs, 3 runs (at most 128 atoms): from 3.1 min (1 face) to 14 min (15 faces) on 16 vCPUs (AMD EPYC), summing to 25 min.", "r²SCAN relaxation in a fixed cell, 6 runs (cell with vacuum): from 26 s (48 atoms, 12 k-points, 6 steps) to 86 s (120 atoms, 4 k-points, 10 steps) on 16 vCPUs, summing to 5.4 min.", "r²SCAN single point, 11 runs: from 10 s (48 atoms, 12 k-points, cell with vacuum) to 67 s (144 atoms, 6 k-points, cell with vacuum) on 16 vCPUs, summing to 5.5 min.", "r²SCAN single point, 2 runs (24 atoms): 13 s (48 k-points) and 19 s (63 k-points) on 4 vCPUs (AMD EPYC).", "r²SCAN single point with band energies, 3 runs (cell with vacuum): from 53 s (72 atoms, 12 k-points, bands at 29 k-points) to 3.4 min (144 atoms, 6 k-points, bands at 14 k-points) on 16 vCPUs, summing to 6.2 min.", "r²SCAN single point with band energies, 2 runs (24 atoms, bands at 1 k-point): 8 s (16 k-points) and 12 s (36 k-points) on 4 vCPUs (AMD EPYC).", "HSE06 single point with band energies (24 atoms, 16 k-points, bands at 1 k-point): 14 s on 16 vCPUs (AMD EPYC).", "HSE06 single point, 3 runs (cell with vacuum): from 48 s (48 atoms, 6 k-points) to 3.1 min (96 atoms, 4 k-points) on 16 vCPUs, summing to 5.2 min.", "Together these used 13 vCPU-hours.", "These runs were for 3 cuts of its faces together."]}}